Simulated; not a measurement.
{"formula": "V2Te9", "space_group": "C2/c", "property": "band gap and magnetic moments under pressure", "method": {"name": "r²SCAN+rVV10, from cells of slightly less and more volume with the shape and atoms relaxed, at 0 K", "program": "dft", "known_error": "In our tests of r²SCAN on nine mostly stiff crystals without moments, the gap's dE/d ln V was on average 1.0 eV from the measured one and its dE/dP 7 meV per GPa, though a soft crystal's error per GPa can be many times that, and those tests say nothing of a magnet's slopes."}, "notes": ["Its molecules, chains or layers are only weakly bound to one another, so the modulus, and any slope per GPa, is rough.", "The slopes leave out spin–orbit coupling, which can change them.", "The remaining notes are on the crystal's structure and ground state.", "Without a U, the gap in r²SCAN+rVV10 of a compound with moments on an open d shell can be several times too narrow.", "r²SCAN+rVV10 can choose the wrong magnetic order, or give one to a crystal that really has none."], "values": {"gap_slope_with_pressure_meV_per_GPa": -162, "gap_slope_with_log_volume_eV": 2.64, "least_direct_gap_slope_with_log_volume_eV": 2.56, "log_moment_slope_with_log_volume": 0.47, "hydrostatic_bulk_modulus_GPa": 16.3}, "structure": {"cell": {"a": 11.591, "b": 13.479, "c": 8.926, "beta": 93.46}, "sites": [["V", "8f", 0.1244, 0.2348, 0.4126], ["Te", "4e", 0, 0.086, 0.25], ["Te", "8f", 0.0648, 0.1515, 0.9484], ["Te", "8f", 0.1009, 0.3202, 0.1185], ["Te", "8f", 0.1637, 0.3362, 0.684], ["Te", "8f", 0.2469, 0.4163, 0.4386]], "relaxed_in": "r²SCAN+rVV10", "starting_structure": "a guess, made by putting other elements into another crystal's structure, and relaxing or resizing it with learned potentials"}, "ground_state": {"method": "r²SCAN+rVV10", "program": "dft", "energy_above_hull_meV_per_atom": 89, "band_gap_eV": 0.45, "band_gap_with_spin_orbit_eV": 0.43, "magnetic_order": "antiferromagnetic"}, "notes_on_the_results": {"notes": ["With 2% less and more volume (steps of 0.02 in ln V), and the shape and atoms relaxed, in the same magnetic order, the pressure changes by +0.35 and −0.30 GPa, which is a bulk modulus of 16.3 GPa. Each 1% of volume changes a by 0.23%, b by 0.48% and c by 0.30%, and the angles too.", "The r²SCAN+rVV10 gap changes by −56 meV when squeezed and by +50 meV when stretched, so dE/d ln V is 2.64 eV and dE/dP is −161.8 meV per GPa.", "The least direct gap changes by −53 meV when squeezed and by +49 meV when stretched, so its dE/d ln V is 2.56 eV and its dE/dP is −156.4 meV per GPa.", "The integral of the spin density's size, which is 0.43 μB per atom, changes by −0.96% when squeezed and by +0.92% when stretched, so d ln m/d ln V is 0.47."]}, "run_times": {"this_property": ["r²SCAN+rVV10 relaxation in a fixed cell, 7 runs (44 atoms, 36 k-points, spin-polarised): from 2.4 min (1 step) to 7.0 min (7 steps) on 16 vCPUs (AMD EPYC), summing to 33 min.", "r²SCAN+rVV10 single point with band energies, 3 runs (44 atoms, 36 k-points, bands at 21 k-points, spin-polarised): 85 s to 2.3 min each on 16 vCPUs (AMD EPYC), summing to 5.2 min.", "Together these used 10 vCPU-hours."]}}